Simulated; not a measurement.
{"material": "amorphous BNbO₄ on GaN", "family": "amorphous insulators on GaN and silicon carbide", "design": {"channel": "GaN", "host": "B", "guest": "Nb", "share": 0.5, "nitrogen": 0}, "what": "one cell of amorphous BNbO₄", "formula": "Nb18B18O72", "method": "Quenched from the melt with the learned potential PET-MAD, which also gave the vibrations, and relaxed with its cell in r²SCAN (our DFT code). The gap with vibrations is from one snapshot, so its difference from the gap at rest is noisy. A gap is at Γ. It passes over one filled level for every 20 anions, and up to as many empty ones that are spread over fewer than ten atoms. The number of empty levels that are passed over is 0 in r²SCAN, 0 in HSE06, and in dielectric-dependent PBE0 0 at rest and 1 in the snapshot. So those four gaps may not all end on the same level. With no empty level passed over in each, and the same filled ones, the gaps would be 3.54, 4.64, 5.95 and 5.47 eV. Our DFT code is version 0.2.0, and VASP is version 6.6.1, in our patched build r10. PET-MAD gives forces in two ways, as the gradient of its energy and by a quicker direct prediction, which needn't agree with it. This cell was quenched with the gradient, and the glasses in the method's own check against measurements with the direct forces. The optical permittivity is from r²SCAN in VASP.", "check_against_measurements": {"summary": "Barriers for holes were compared with 18 photoemission values from three groups, mostly of simple oxides on GaN. A change of insulator within one group's values was 0.63 eV off, against 1.03 eV for predicting no change, but among the metal oxides alone it was hardly better than predicting no change. Barriers for electrons failed the same check (1.6 eV off, no better than no change), and oxynitrides, the interface's own dipole and the other properties are unchecked.", "properties": {"barrier for holes": {"bar": "missed, with an error in a change of 0.63 eV, where 0.5 was allowed and predicting no change gives 1.03", "least_change_taken_as_resolved": "0.65 eV"}}, "failed": {"barrier for electrons": "an error in a change of 1.63 eV, against a bar of 0.50 and 1.60 for predicting no change"}}, "known_limit": "Against 12 measured cases on GaN and SiC, ten of this method's conduction edges were within about 0.8 eV, as often high as low. MgO's was about 3 eV too low, and that of an oxide of Al and Ti 1.5 eV too high. So a change in the barrier for electrons between insulators was no better than predicting none.", "caveats": ["By our own rule, a cell is partly crystallised if its cations' strongest Bragg peak is over half a perfect crystal's. Glassy ones have 0.15 to 0.4 of it, and some lie between.", "The hybrid's gaps of these glasses can miss those of real films by about 2 eV either way. Silica's is 9.9 eV against a measured 8.9 (Afanas'ev and Stesmans, 2000), and MgO's barriers on GaN are 2.3 eV for holes and 0.1 for electrons, against a measured 1.2 and 2.8 (Supardan and colleagues, 2019)."], "quench_ps": 14.1, "partly_crystallised": false, "density_g_cm3": 3.028, "optical_permittivity_zz": 3.254, "gap_ev": {"r2scan": 3.54, "hse06": 4.64, "dielectric_dependent_pbe0": 5.951, "dielectric_dependent_pbe0_with_vibrations": 5.782}, "cations": {"B": {"anions_around": 3.056, "median_bond_angstrom": 1.368}, "Nb": {"anions_around": 5.278, "median_bond_angstrom": 1.921}}, "largest_force_left_ev_angstrom": 0.047, "structure_from_learned_potential": {"lattice_angstrom": [[11.991, 0.0, 0.0], [0.0, 11.991, 0.0], [0.0, 0.0, 11.991]], "sites_fractional": [["B", 0.6666, 0.0713, 0.7031], ["O", 0.7608, 0.455, 0.7102], ["O", 0.5924, 0.4782, 0.1408], ["B", 0.1131, 0.4243, 0.0422], ["O", 0.2016, 0.7389, 0.3356], ["O", 0.7718, 0.5395, 0.2898], ["O", 0.336, 0.0853, 0.7534], ["Nb", 0.4889, 0.9474, 0.3949], ["O", 0.7746, 0.1312, 0.2431], ["O", 0.3063, 0.5938, 0.179], ["O", 0.7463, 0.8723, 0.2593], ["O", 0.6329, 0.084, 0.5943], ["O", 0.9482, 0.819, 0.0386], ["O", 0.6104, 0.0527, 0.4053], ["Nb", 0.8445, 0.8164, 0.3713], ["B", 0.8544, 0.8425, 0.9783], ["Nb", 0.5203, 0.3373, 0.1305], ["O", 0.5138, 0.1885, 0.8898], ["B", 0.0463, 0.7629, 0.0214], ["Nb", 0.0502, 0.5366, 0.5878], ["O", 0.6423, 0.6605, 0.1976], ["B", 0.4051, 0.6193, 0.6203], ["Nb", 0.7198, 0.519, 0.8887], ["O", 0.1309, 0.8674, 0.5658], ["O", 0.1223, 0.7589, 0.1049], ["O", 0.4392, 0.6996, 0.9274], ["O", 0.6932, 0.6988, 0.3797], ["Nb", 0.3048, 0.3629, 0.5892], ["O", 0.8233, 0.2758, 0.6663], ["O", 0.3692, 0.5073, 0.5985], ["O", 0.981, 0.2075, 0.3956], ["O", 0.7586, 0.8649, 0.0339], ["B", 0.0331, 0.0661, 0.6951], ["B", 0.7003, 0.6273, 0.2914], ["O", 0.71, 0.7369, 0.6925], ["Nb", 0.8562, 0.7355, 0.749], ["O", 0.1546, 0.4227, 0.567], ["O", 0.9404, 0.9455, 0.3632], ["O", 0.9458, 0.4756, 0.4745], ["Nb", 0.929, 0.5157, 0.3279], ["B", 0.7917, 0.5335, 0.6272], ["O", 0.4456, 0.89, 0.8747], ["B", 0.2366, 0.1301, 0.7082], ["Nb", 0.6419, 0.8895, 0.1389], ["Nb", 0.1752, 0.6435, 0.2057], ["Nb", 0.5111, 0.3365, 0.8332], ["O", 0.2888, 0.5899, 0.8724], ["B", 0.8524, 0.1694, 0.7004], ["O", 0.1101, 0.5382, 0.065], ["O", 0.0666, 0.7056, 0.9236], ["Nb", 0.1389, 0.5659, 0.8905], ["Nb", 0.6464, 0.7137, 0.54], ["B", 0.6329, 0.5806, 0.1142], ["O", 0.1251, 0.4094, 0.9286], ["Nb", 0.2364, 0.7841, 0.4809], ["O", 0.4006, 0.0933, 0.3649], ["O", 0.079, 0.5407, 0.2862], ["O", 0.5888, 0.0298, 0.7742], ["O", 0.3524, 0.304, 0.4623], ["O", 0.111, 0.6504, 0.5204], ["O", 0.6406, 0.0455, 0.1262], ["O", 0.5163, 0.6432, 0.5695], ["O", 0.9951, 0.7775, 0.6805], ["O", 0.3264, 0.697, 0.564], ["O", 0.2377, 0.2257, 0.6518], ["O", 0.5176, 0.8902, 0.2582], ["O", 0.9228, 0.6906, 0.3323], ["O", 0.4597, 0.3664, 0.9919], ["O", 0.8908, 0.5905, 0.6447], ["O", 0.6399, 0.2982, 0.7386], ["Nb", 0.0516, 0.2627, 0.2462], ["O", 0.4404, 0.1817, 0.141], ["O", 0.2667, 0.1204, 0.167], ["O", 0.9909, 0.132, 0.202], ["O", 0.6705, 0.6081, 0.0121], ["O", 0.6487, 0.2445, 0.1446], ["O", 0.5646, 0.8497, 0.4945], ["O", 0.5741, 0.4847, 0.8376], ["O", 0.7694, 0.3981, 0.9471], ["O", 0.7226, 0.5637, 0.5467], ["O", 0.1065, 0.3404, 0.1158], ["O", 0.8448, 0.6214, 0.8529], ["O", 0.9652, 0.1553, 0.7097], ["O", 0.3994, 0.3405, 0.7347], ["O", 0.4178, 0.6535, 0.7353], ["O", 0.9873, 0.97, 0.6547], ["B", 0.3548, 0.1172, 0.0946], ["B", 0.6879, 0.1413, 0.1716], ["O", 0.3421, 0.8941, 0.4435], ["O", 0.8011, 0.8148, 0.5161], ["O", 0.4272, 0.3471, 0.2568], ["O", 0.7762, 0.0912, 0.7334], ["B", 0.0397, 0.8712, 0.6336], ["O", 0.7907, 0.0952, 0.4698], ["B", 0.4735, 0.8061, 0.9458], ["B", 0.7376, 0.3391, 0.703], ["Nb", 0.4476, 0.0487, 0.8541], ["B", 0.68, 0.0785, 0.4912], ["O", 0.534, 0.8311, 0.0399], ["O", 0.9344, 0.3756, 0.2584], ["O", 0.3658, 0.0637, 0.9962], ["O", 0.1912, 0.2527, 0.3186], ["B", 0.3852, 0.6494, 0.8401], ["O", 0.1436, 0.0661, 0.7235], ["O", 0.0856, 0.5489, 0.7477], ["Nb", 0.8919, 0.0965, 0.3442], ["Nb", 0.3422, 0.2107, 0.289], ["O", 0.8546, 0.8442, 0.8634]]}, "structure_after_r2scan": {"lattice_angstrom": [[11.667, 0.158, 0.209], [0.158, 11.824, 0.016], [0.209, 0.016, 12.007]], "sites_fractional": [["B", 0.6482, 0.0733, 0.7015], ["O", 0.7421, 0.4537, 0.7045], ["O", 0.5981, 0.4892, 0.149], ["B", 0.1289, 0.4179, 0.0365], ["O", 0.2156, 0.7388, 0.3237], ["O", 0.7859, 0.535, 0.28], ["O", 0.3172, 0.094, 0.7751], ["Nb", 0.4892, 0.9497, 0.4014], ["O", 0.7809, 0.1339, 0.2405], ["O", 0.3301, 0.5916, 0.1668], ["O", 0.7549, 0.8782, 0.2636], ["O", 0.6233, 0.0818, 0.5908], ["O", 0.9609, 0.8276, 0.0332], ["O", 0.6085, 0.06, 0.4016], ["Nb", 0.858, 0.8127, 0.3667], ["B", 0.8616, 0.8416, 0.9775], ["Nb", 0.521, 0.3501, 0.1408], ["O", 0.5095, 0.196, 0.9103], ["B", 0.0581, 0.7621, 0.013], ["Nb", 0.0557, 0.5345, 0.5784], ["O", 0.6648, 0.6711, 0.1876], ["B", 0.4083, 0.6204, 0.6209], ["Nb", 0.6907, 0.5196, 0.8767], ["O", 0.1248, 0.8651, 0.5594], ["O", 0.1407, 0.7563, 0.0893], ["O", 0.4426, 0.7079, 0.9223], ["O", 0.6978, 0.6963, 0.3738], ["Nb", 0.3151, 0.3598, 0.6022], ["O", 0.8002, 0.272, 0.649], ["O", 0.3845, 0.5012, 0.6169], ["O", 0.9956, 0.1971, 0.3881], ["O", 0.7634, 0.8645, 0.0375], ["B", 0.0199, 0.0607, 0.6928], ["B", 0.7161, 0.628, 0.2836], ["O", 0.7114, 0.7233, 0.6933], ["Nb", 0.857, 0.7199, 0.7538], ["O", 0.1739, 0.4252, 0.5566], ["O", 0.9571, 0.9393, 0.361], ["O", 0.9591, 0.4662, 0.4662], ["Nb", 0.9469, 0.5046, 0.3181], ["B", 0.7914, 0.5248, 0.6212], ["O", 0.4275, 0.9059, 0.9034], ["B", 0.2241, 0.1311, 0.7138], ["Nb", 0.6446, 0.885, 0.147], ["Nb", 0.1932, 0.6416, 0.1938], ["Nb", 0.4972, 0.3453, 0.8494], ["O", 0.3021, 0.5843, 0.8689], ["B", 0.8343, 0.1678, 0.6911], ["O", 0.1287, 0.5331, 0.0587], ["O", 0.0689, 0.6986, 0.9165], ["Nb", 0.1481, 0.5586, 0.8805], ["Nb", 0.655, 0.7115, 0.5352], ["B", 0.6359, 0.5896, 0.1107], ["O", 0.1281, 0.4024, 0.9216], ["Nb", 0.2351, 0.7766, 0.4729], ["O", 0.3904, 0.0913, 0.371], ["O", 0.1002, 0.5358, 0.2787], ["O", 0.5633, 0.0375, 0.7726], ["O", 0.3806, 0.2967, 0.4774], ["O", 0.1027, 0.6519, 0.5024], ["O", 0.639, 0.0434, 0.1361], ["O", 0.5209, 0.6426, 0.5652], ["O", 0.998, 0.7631, 0.6803], ["O", 0.3209, 0.6798, 0.5537], ["O", 0.2329, 0.2232, 0.6497], ["O", 0.5178, 0.8834, 0.2672], ["O", 0.9351, 0.6857, 0.316], ["O", 0.4513, 0.3846, 0.007], ["O", 0.894, 0.5728, 0.6462], ["O", 0.6123, 0.3032, 0.7312], ["Nb", 0.083, 0.2446, 0.238], ["O", 0.4222, 0.2002, 0.1582], ["O", 0.241, 0.1501, 0.1941], ["O", 0.0047, 0.1194, 0.1975], ["O", 0.6546, 0.6135, 0.0021], ["O", 0.6446, 0.2447, 0.1476], ["O", 0.5752, 0.8537, 0.4986], ["O", 0.5425, 0.5055, 0.8252], ["O", 0.6999, 0.3843, 0.9335], ["O", 0.7344, 0.5569, 0.5333], ["O", 0.1328, 0.3317, 0.1088], ["O", 0.8395, 0.6017, 0.8539], ["O", 0.9502, 0.1544, 0.6982], ["O", 0.374, 0.3391, 0.7644], ["O", 0.4124, 0.6765, 0.7278], ["O", 0.9755, 0.9599, 0.6634], ["B", 0.3302, 0.144, 0.114], ["B", 0.689, 0.1405, 0.1763], ["O", 0.3441, 0.8894, 0.454], ["O", 0.8133, 0.802, 0.5134], ["O", 0.4392, 0.3642, 0.2764], ["O", 0.7581, 0.0928, 0.7348], ["B", 0.0347, 0.8625, 0.6339], ["O", 0.7933, 0.0901, 0.4665], ["B", 0.4688, 0.8126, 0.9576], ["B", 0.7139, 0.3383, 0.6927], ["Nb", 0.4307, 0.063, 0.874], ["B", 0.6786, 0.079, 0.488], ["O", 0.5336, 0.8297, 0.0485], ["O", 0.9596, 0.3644, 0.2485], ["O", 0.3369, 0.0924, 0.0149], ["O", 0.1958, 0.2836, 0.3476], ["B", 0.3909, 0.6572, 0.8353], ["O", 0.1318, 0.0631, 0.721], ["O", 0.0997, 0.546, 0.7363], ["Nb", 0.9021, 0.0911, 0.3376], ["Nb", 0.3471, 0.2311, 0.3191], ["O", 0.8552, 0.8328, 0.8639]]}, "run_times": ["r²SCAN and HSE06 on the channel's crystal in our DFT code (4 atoms): 11 s on 16 vCPUs (Intel Xeon).", "melt and quench of the insulator on the channel with PET-MAD, 10 runs (291 atoms): 758 to 3,425 s each on 16 vCPUs (AMD EPYC, Intel Xeon).", "r²SCAN relaxation of the stack in our DFT code, 10 runs (381 atoms): 578 to 895 s each on 16 vCPUs (Intel Xeon).", "melt, quench and vibrations of the glass with PET-MAD, on its energy's gradient, 6 runs (108 atoms): 3,241 to 3,745 s each on 4 vCPUs (AMD EPYC).", "r²SCAN relaxation of the glass in our DFT code, 6 runs (108 atoms): 176 to 920 s each on 16 vCPUs (AMD EPYC, Intel Xeon).", "levels of the glass in our DFT code, once with HSE06 and twice with dielectric-dependent PBE0, 6 runs (108 atoms): 249 to 489 s each on 16 vCPUs (AMD EPYC, Intel Xeon)."]}